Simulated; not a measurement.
{"material": "amorphous SiO₂/largely crystalline HfO₂ with an oxide layer of 75% Nb and 25% Al", "family": "dipole layers between amorphous silica and largely crystalline hafnia", "design": {"dopant": "Nb", "codopant": "Al", "share": 25}, "added_cations_1e14_per_cm2": {"Al": 1.81, "Nb": 5.44}, "method": "Learned potentials made this structure. NEP89 quenched the two films, and PET-MAD relaxed them, and then, with every mass set to 25 u, melted the middle of the stack at 5000 K, held it at 3200 K for 4.5 ps, cooled it to 1400 K in 9 ps and then to 100 K, and relaxed it. r²SCAN at 500 eV (PAW, Γ point, dipole correction) then relaxed it for up to 12 steps, towards 0.12 eV/Å. Atoms tagged 0 stayed where the potentials put them, and those tagged 2 moved as one body. The undoped stacks' and crystalline oxides' values were calculated beforehand in the DFT code, with the same PAW files. A threshold shift is the vacuum step of a blank, which is the same stack with a layer of HfO₂, less this stack's.", "check_against_measurements": "This method missed its check: for six elements, differences between mean shifts were 0.32 V off, where 0.25 was allowed and predicting no change gives 0.44. That supports a large change's direction, and not its size. The other quantities are unchecked. Measured with Al alone, in other stacks: +40 mV for each 10¹⁴/cm² (Suarez-Segovia et al., IEEE Electron Device Letters), and +0.12 V for 0.56 nm of its oxide (Zheng et al., IEEE Transactions on Electron Devices, 2022). No measured shift was compared for Nb.", "limits": "There is no silicon channel, gate metal or fixed charge, and the layer was put at the interface by hand. The potentials have no explicit long-range electrostatics. PET-MAD's energies favour large dipoles more than r²SCAN's do, so it probably exaggerates differences between layers. The slab's free faces can set its gap. The melt's height is fixed by an assumed volume for each oxide, which the added thickness mostly repeats.", "note": "This is one small glass. Its step scatters from glass to glass by 0.6 to 1.2 V, depending on the layer, so only the mean of many is a prediction. A state's shares are as the DFT code divides it among the atoms, and another division would give other shares.", "zero_of_the_shifts": "The blank only adds HfO₂ to HfO₂, which should shift nothing, yet its vacuum step lies 0.26 ± 0.05 V from that of the stack with no layer, for an unknown cause. So the zero of these shifts is unsure by about that much, and those from the blank were mostly more negative than the measured ones. This layer's mean shift is negative from the blank and positive from the stack with no layer, so the calculation doesn't show which way it moves a threshold.", "threshold_shift_of_all_cells_V": {"mean": -0.023, "standard_error": 0.067, "cells": 127, "mean_from_the_stack_with_no_layer": 0.238}, "r2SCAN": {"vacuum_step_hafnia_less_silica_eV": -1.181, "slab_gap_eV": 2.812, "highest_filled_state_shares": {"Si": 0.0, "O": 0.95, "Hf": 0.05, "Nb": 0.0, "Al": 0.0}, "lowest_empty_state_shares": {"Si": 0.0, "O": 0.31, "Hf": 0.02, "Nb": 0.66, "Al": 0.0}, "threshold_shift_V": -0.085, "largest_force_left_eV_per_angstrom": 0.105, "dopants": {"Al": {"effective_coordination_number": 3.96, "oxygen_bond_angstrom": 1.74, "share_of_its_oxygens_on_Si": 0.38, "share_of_its_oxygens_on_Hf": 0.12}, "Nb": {"effective_coordination_number": 4.82, "oxygen_bond_angstrom": 1.932, "share_of_its_oxygens_on_Si": 0.25, "share_of_its_oxygens_on_Hf": 0.57}}, "Si_O_Si_bridges": 42, "oxygens_on_one_Si": 12, "O_O_bonds": 0}, "structure_from_the_learned_potentials": {"cell_angstrom": [10.5, 10.5, 29.0], "elements": "Si O Si O O O O O O Si O O Si O O O Si O O O Si O O O Si O O O O O Si O Si Si Si Si Si Si O O O O O Si Si O O O Si O O Si O Si Si O O Si O Si O O O O Si O O O O O Si O O O O Hf O O O O Hf O O Hf O Hf Hf O O O O O Hf O Hf O Hf O Hf Hf Hf O Hf O Hf O Hf O Hf O O Hf O O Hf O Hf O O O O O O Hf Hf Hf Hf O O O O Hf O O O O O O O O O Hf O O O O O O O O Nb Al O O O O Nb Nb Nb O O O Al O O O Nb Nb O O", "tags": "11010110011110111000000011111010111100011100100100101001100110111001000112222112122212121111211211121212221122211211221112111221122222221111221211111111111111111111111111", "positions_angstrom": [[6.753, 1.745, 11.679], [7.395, 6.992, 13.39], [9.562, 9.841, 6.321], [10.102, 9.28, 12.208], [8.583, 8.67, 5.713], [2.459, 1.723, 11.767], [2.768, 0.431, 9.581], [3.155, 3.699, 7.876], [9.185, 4.072, 5.616], [2.9, 5.141, 11.355], [4.949, 8.379, 12.286], [0.293, 0.535, 10.492], [7.86, 7.941, 9.498], [2.905, 9.26, 7.609], [4.057, 8.594, 9.797], [6.13, 4.008, 9.616], [2.75, 9.347, 9.241], [1.441, 1.63, 7.312], [7.373, 2.01, 5.796], [2.531, 6.176, 7.326], [7.741, 3.559, 6.247], [5.068, 5.57, 7.606], [2.299, 7.861, 5.386], [6.284, 1.317, 8.067], [6.801, 10.472, 13.957], [1.4, 2.756, 9.609], [1.369, 4.615, 11.849], [3.832, 3.968, 11.962], [0.075, 9.165, 14.767], [8.574, 0.166, 7.338], [6.62, 5.399, 10.342], [7.752, 3.458, 7.903], [5.243, 8.052, 10.758], [6.844, 2.642, 8.968], [3.903, 2.364, 12.209], [9.612, 9.846, 13.667], [7.122, 0.737, 6.811], [2.515, 6.272, 5.708], [0.587, 4.054, 7.332], [5.385, 6.435, 10.473], [6.735, 0.281, 12.393], [3.115, 5.387, 9.75], [2.121, 0.061, 5.408], [1.067, 1.28, 5.743], [7.769, 5.45, 13.156], [4.037, 5.784, 5.232], [10.129, 0.573, 5.408], [1.383, 8.764, 9.994], [3.575, 5.255, 8.16], [0.416, 9.106, 6.833], [5.189, 1.962, 11.303], [7.108, 8.424, 6.412], [7.521, 2.625, 12.791], [5.492, 5.781, 6.045], [1.964, 9.177, 6.283], [6.702, 8.662, 10.37], [9.272, 8.708, 9.794], [1.657, 3.068, 8.048], [7.347, 8.009, 7.971], [1.701, 1.355, 10.379], [7.873, 6.315, 9.788], [6.373, 9.893, 6.252], [4.219, 1.881, 13.7], [7.072, 4.937, 11.823], [10.497, 9.423, 10.618], [0.985, 2.749, 5.034], [1.237, 5.369, 5.16], [7.52, 1.904, 10.253], [6.233, 7.219, 5.779], [6.572, 4.59, 5.719], [0.334, 4.105, 5.731], [7.158, 8.962, 16.501], [0.623, 6.702, 20.21], [2.336, 8.134, 22.146], [0.572, 3.2, 23.961], [4.084, 7.02, 22.432], [5.83, 5.614, 21.947], [0.462, 9.57, 20.096], [3.86, 1.392, 20.1], [7.589, 0.393, 23.898], [4.373, 2.428, 18.505], [4.08, 3.204, 23.959], [0.579, 0.391, 23.904], [4.078, 1.769, 22.434], [5.011, 7.019, 14.68], [0.584, 7.017, 22.439], [9.334, 5.328, 19.848], [7.576, 3.203, 23.957], [4.218, 4.075, 20.084], [5.921, 3.822, 18.237], [2.677, 8.334, 14.238], [2.822, 8.962, 19.339], [9.327, 4.353, 23.534], [8.028, 9.335, 14.009], [5.875, 5.29, 19.899], [2.323, 0.357, 21.949], [9.338, 0.302, 19.846], [10.232, 3.435, 14.252], [7.674, 2.644, 18.617], [2.326, 4.352, 23.534], [2.179, 0.232, 19.859], [5.828, 2.885, 22.139], [0.186, 8.078, 18.796], [4.077, 5.644, 23.9], [0.574, 1.767, 22.432], [4.091, 8.452, 23.961], [7.429, 7.73, 18.162], [7.604, 3.259, 16.498], [5.829, 4.354, 23.528], [7.584, 8.453, 23.959], [5.835, 8.137, 22.137], [4.017, 7.848, 18.336], [0.787, 4.194, 19.879], [9.327, 5.613, 21.953], [2.591, 5.204, 19.799], [6.969, 1.098, 15.103], [9.337, 9.605, 23.53], [9.338, 8.135, 22.145], [4.11, 6.685, 20.203], [0.644, 4.086, 16.936], [8.828, 9.112, 18.822], [0.589, 8.45, 23.966], [7.565, 4.194, 20.091], [5.581, 10.286, 16.869], [8.339, 2.542, 14.56], [7.58, 1.769, 22.428], [5.837, 9.602, 23.529], [9.343, 3.822, 18.52], [7.326, 6.553, 16.207], [5.832, 0.36, 21.947], [7.575, 5.645, 23.906], [7.584, 7.02, 22.433], [4.081, 0.393, 23.902], [2.326, 2.881, 22.149], [9.333, 0.36, 21.942], [2.321, 5.609, 21.951], [9.479, 1.47, 18.189], [7.504, 6.777, 20.176], [1.17, 8.442, 17.152], [5.813, 6.295, 18.076], [0.578, 5.642, 23.911], [2.336, 9.602, 23.534], [7.796, 1.518, 20.295], [9.326, 2.887, 22.14], [9.28, 6.639, 18.28], [2.117, 0.515, 15.245], [2.675, 3.624, 18.176], [9.406, 5.62, 12.995], [9.435, 0.922, 13.908], [4.677, 4.651, 16.05], [0.586, 2.8, 18.498], [3.336, 1.764, 15.169], [5.737, 8.927, 18.54], [5.597, 9.603, 14.649], [1.724, 1.261, 18.17], [2.753, 6.159, 17.904], [6.634, 7.836, 14.868], [2.268, 4.73, 16.4], [0.52, 4.867, 13.51], [7.371, 4.572, 14.472], [2.565, 3.332, 15.279], [3.058, 6.432, 12.27], [3.894, 7.498, 13.325], [4.244, 1.478, 16.65], [1.466, 5.75, 14.921], [3.857, 9.124, 16.731], [6.394, 4.812, 16.454], [1.833, 9.246, 15.545], [6.155, 1.229, 18.189], [0.499, 1.624, 20.308]]}, "structure_after_r2SCAN": {"cell_angstrom": [10.5, 10.5, 29.0], "elements": "Si O Si O O O O O O Si O O Si O O O Si O O O Si O O O Si O O O O O Si O Si Si Si Si Si Si O O O O O Si Si O O O Si O O Si O Si Si O O Si O Si O O O O Si O O O O O Si O O O O Hf O O O O Hf O O Hf O Hf Hf O O O O O Hf O Hf O Hf O Hf Hf Hf O Hf O Hf O Hf O Hf O O Hf O O Hf O Hf O O O O O O Hf Hf Hf Hf O O O O Hf O O O O O O O O O Hf O O O O O O O O Nb Al O O O O Nb Nb Nb O O O Al O O O Nb Nb O O", "tags": "11010110011110111000000011111010111100011100100100101001100110111001000112222112122212121111211211121212221122211211221112111221122222221111221211111111111111111111111111", "positions_angstrom": [[6.805, 1.587, 11.572], [7.454, 6.912, 13.197], [9.562, 9.841, 6.321], [10.243, 9.151, 12.142], [8.583, 8.67, 5.713], [2.516, 1.616, 11.742], [2.854, 0.357, 9.586], [3.155, 3.699, 7.876], [9.185, 4.072, 5.616], [3.02, 5.005, 11.329], [4.935, 8.313, 12.23], [0.356, 0.442, 10.423], [7.925, 7.881, 9.463], [2.905, 9.26, 7.609], [4.155, 8.48, 9.72], [6.149, 3.947, 9.624], [2.84, 9.277, 9.231], [1.441, 1.63, 7.312], [7.373, 2.01, 5.796], [2.531, 6.176, 7.326], [7.741, 3.559, 6.247], [5.068, 5.57, 7.606], [2.299, 7.861, 5.386], [6.284, 1.317, 8.067], [6.947, 10.342, 13.836], [1.448, 2.694, 9.603], [1.482, 4.482, 11.751], [3.979, 3.79, 11.778], [0.206, 9.139, 14.712], [8.574, 0.166, 7.338], [6.741, 5.32, 10.304], [7.752, 3.458, 7.903], [5.317, 7.96, 10.732], [6.874, 2.608, 8.964], [4.018, 2.193, 12.059], [9.749, 9.759, 13.575], [7.122, 0.737, 6.811], [2.515, 6.272, 5.708], [0.587, 4.054, 7.332], [5.502, 6.331, 10.555], [6.864, 0.12, 12.268], [3.18, 5.414, 9.752], [2.121, 0.061, 5.408], [1.067, 1.28, 5.743], [7.986, 5.406, 13.04], [4.037, 5.784, 5.232], [10.129, 0.573, 5.408], [1.482, 8.67, 9.968], [3.575, 5.255, 8.16], [0.416, 9.106, 6.833], [5.25, 1.723, 11.102], [7.108, 8.424, 6.412], [7.442, 2.492, 12.739], [5.492, 5.781, 6.045], [1.964, 9.177, 6.283], [6.785, 8.566, 10.384], [9.35, 8.632, 9.732], [1.657, 3.068, 8.048], [7.347, 8.009, 7.971], [1.756, 1.277, 10.345], [7.94, 6.251, 9.671], [6.373, 9.893, 6.252], [4.44, 1.712, 13.526], [7.394, 4.806, 11.692], [10.588, 9.327, 10.553], [0.985, 2.749, 5.034], [1.237, 5.369, 5.16], [7.628, 1.854, 10.196], [6.233, 7.219, 5.779], [6.572, 4.59, 5.719], [0.334, 4.105, 5.731], [7.346, 8.838, 16.373], [0.816, 6.456, 20.031], [2.524, 7.882, 21.96], [0.76, 2.949, 23.775], [4.272, 6.768, 22.246], [6.018, 5.362, 21.761], [0.655, 9.346, 19.91], [4.034, 1.185, 19.923], [7.777, 0.142, 23.712], [4.555, 2.25, 18.347], [4.268, 2.953, 23.773], [0.767, 0.14, 23.717], [4.266, 1.517, 22.248], [5.166, 6.907, 14.655], [0.772, 6.766, 22.253], [9.519, 5.095, 19.657], [7.764, 2.951, 23.771], [4.392, 3.86, 19.898], [6.106, 3.631, 18.073], [2.777, 8.186, 14.195], [3.038, 8.738, 19.235], [9.515, 4.101, 23.348], [8.179, 9.212, 13.9], [6.055, 5.078, 19.715], [2.511, 0.105, 21.763], [9.536, 0.086, 19.667], [10.312, 3.357, 14.061], [7.857, 2.45, 18.449], [2.514, 4.1, 23.348], [2.369, 0.013, 19.683], [6.016, 2.633, 21.953], [0.349, 7.85, 18.64], [4.265, 5.392, 23.714], [0.762, 1.515, 22.246], [4.279, 8.2, 23.775], [7.608, 7.546, 17.994], [7.755, 3.116, 16.33], [6.017, 4.102, 23.342], [7.772, 8.201, 23.772], [6.023, 7.885, 21.951], [4.171, 7.665, 18.154], [0.971, 3.951, 19.666], [9.515, 5.361, 21.767], [2.762, 4.99, 19.619], [7.119, 0.942, 15.008], [9.525, 9.353, 23.344], [9.526, 7.883, 21.959], [4.304, 6.457, 20.005], [0.834, 3.689, 16.688], [9.006, 8.893, 18.672], [0.777, 8.198, 23.78], [7.749, 3.97, 19.921], [5.737, 10.139, 16.709], [8.429, 2.437, 14.411], [7.768, 1.517, 22.242], [6.025, 9.35, 23.343], [9.515, 3.625, 18.312], [7.537, 6.43, 16.049], [6.02, 0.108, 21.761], [7.763, 5.394, 23.72], [7.772, 6.768, 22.247], [4.269, 0.142, 23.716], [2.514, 2.629, 21.963], [9.521, 0.108, 21.756], [2.509, 5.357, 21.765], [9.674, 1.25, 17.996], [7.674, 6.553, 19.991], [1.347, 8.324, 17.048], [6.011, 6.074, 17.871], [0.766, 5.39, 23.725], [2.524, 9.351, 23.348], [7.992, 1.293, 20.103], [9.514, 2.635, 21.954], [9.456, 6.415, 18.106], [2.3, 0.431, 15.069], [2.861, 3.439, 17.981], [9.614, 5.664, 12.965], [9.526, 0.837, 13.725], [4.826, 4.464, 15.906], [0.76, 2.556, 18.286], [3.528, 1.658, 14.982], [5.898, 8.697, 18.364], [5.753, 9.462, 14.534], [1.927, 1.035, 17.979], [2.902, 5.966, 17.722], [6.811, 7.72, 14.762], [2.453, 4.505, 16.236], [0.687, 4.782, 13.429], [7.564, 4.507, 14.337], [2.759, 3.242, 14.953], [3.191, 6.181, 12.393], [4.02, 7.36, 13.323], [4.431, 1.362, 16.46], [1.54, 5.616, 14.939], [3.983, 9.032, 16.615], [6.542, 4.672, 16.292], [1.984, 9.182, 15.46], [6.313, 1.045, 18.044], [0.691, 1.388, 20.126]]}, "run_times": ["melt and quench of 2 cells with the learned potential PET-MAD, 64 runs (170 atoms): 2,141 to 6,332 s each on 4 vCPUs (AMD EPYC, Intel Xeon).", "r²SCAN relaxation, 128 runs (170 atoms): 119 to 1,205 s each on 16 vCPUs (AMD EPYC, Intel Xeon).", "HSE06 single point, 4 runs (170 atoms): 407 to 812 s each on 16 vCPUs (AMD EPYC)."]}